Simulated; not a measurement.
{"series": "exchange with a surface group, as the face changes (reaction: GeH₄(g) + Cl* → GeH₃* + HCl(g); crystal: Ge; cover of the other sites: Cl; at a surface Ge atom)", "what_changes": "the face", "about": "These values are gathered from the members' own records, and the series may have further members that aren't given here. A pair of members is compared in the methods that have both. The methods disagree on it if two put it in opposite orders, each by more than any stated margin, and it's otherwise too close to tell if one is within that margin. Signs are counted likewise. A percentage is null where the mean size is within the margin. Agreement between methods doesn't show that they're right.", "quantities": [{"quantity": "the barrier from the lowest earlier minimum on the surface to the saddle, in eV", "methods_and_checks": [{"for": ["(001)-2×1", "(111)"], "about": "Plane-wave PAW DFT on slabs in the DFT code, with no zero-point terms. A learned potential proposed the structures, r²SCAN+rVV10 converged them, and any other method is a single point on those. This sort of step hasn't been checked against measurements. Where 17 of our saddles' energies from the gas were set against experiments, mostly for small molecules on silicon and metals, r²SCAN+rVV10 was off by 0.38 eV on average (70% of their mean size), and too low in 16. On the same structures the error was 0.30 eV (55%) in rev-vdW-DF2, 0.28 eV (51%) in RPBE. RPBE has no dispersion term, so can put a state that dispersion binds, as it does a large adsorbed molecule, far too high. The methods' agreement is therefore also counted without it."}, {"for": ["(110)"], "about": "Plane-wave PAW DFT on slabs in the DFT code, with no zero-point terms. A learned potential proposed the structures, r²SCAN+rVV10 converged them, and any other method is a single point on those. This sort of step hasn't been checked against measurements. Where 17 of our saddles' energies from the gas were set against experiments, mostly for small molecules on silicon and metals, r²SCAN+rVV10 was off by 0.38 eV on average (70% of their mean size), and too low in 16. On the same structures the error was 0.30 eV (55%) in rev-vdW-DF2, 0.28 eV (51%) in RPBE. RPBE has no dispersion term, so can put a state that dispersion binds, as it does a large adsorbed molecule, far too high. The methods' agreement is therefore also counted without it. A value “on a cluster” is a hybrid's on the slab, corrected to the named method on a cluster that is cut from it, and so isn't independent of that hybrid's."}], "members": [{"member": "(001)-2×1", "r²SCAN+rVV10": 1.37, "HSE06-D3(BJ)": 1.38, "rev-vdW-DF2": 1.26, "RPBE": 1.86, "ωB97M-V": 1.52}, {"member": "(110)", "note": "Its own record lists a doubt.", "r²SCAN+rVV10": 2.47, "CCSD(T) on a cluster": 2.71, "HSE06-D3(BJ)": 2.47, "rev-vdW-DF2": 2.25, "RPBE": 3.06, "ωB97M-V": 2.7}, {"member": "(111)", "note": "No path was found."}], "agreement": {"margin": 0.03, "all methods but RPBE and CCSD(T) on a cluster": {"on_each_member's_sign": {"agree": 2, "disagree": 0}, "on_each_pair's_order": {"agree": 1, "disagree": 0}}, "all methods": {"on_each_member's_sign": {"agree": 2, "disagree": 0}, "on_each_pair's_order": {"agree": 1, "disagree": 0}}, "HSE06-D3(BJ) against r²SCAN+rVV10": {"on_each_member's_sign": {"agree": 2, "disagree": 0}, "on_each_pair's_order": {"agree": 1, "disagree": 0}, "mean_difference": 0.005, "mean_absolute_difference_as_percent_of_the_mean_size": 0.3, "mean_absolute_difference_in_changes_between_members_as_percent_of_their_mean_size": 0.9}, "rev-vdW-DF2 against r²SCAN+rVV10": {"on_each_member's_sign": {"agree": 2, "disagree": 0}, "on_each_pair's_order": {"agree": 1, "disagree": 0}, "mean_difference": -0.165, "mean_absolute_difference_as_percent_of_the_mean_size": 8.6, "mean_absolute_difference_in_changes_between_members_as_percent_of_their_mean_size": 10.0}, "ωB97M-V against r²SCAN+rVV10": {"on_each_member's_sign": {"agree": 2, "disagree": 0}, "on_each_pair's_order": {"agree": 1, "disagree": 0}, "mean_difference": 0.19, "mean_absolute_difference_as_percent_of_the_mean_size": 9.9, "mean_absolute_difference_in_changes_between_members_as_percent_of_their_mean_size": 7.3}, "RPBE against r²SCAN+rVV10": {"on_each_member's_sign": {"agree": 2, "disagree": 0}, "on_each_pair's_order": {"agree": 1, "disagree": 0}, "mean_difference": 0.54, "mean_absolute_difference_as_percent_of_the_mean_size": 28.1, "mean_absolute_difference_in_changes_between_members_as_percent_of_their_mean_size": 9.1}}}, {"quantity": "the largest rise on the whole way from the reactants to the products, any desorption included, in eV", "methods_and_checks": [{"for": ["(001)-2×1", "(111)"], "about": "Plane-wave PAW DFT on slabs in the DFT code, with no zero-point terms. A learned potential proposed the structures, r²SCAN+rVV10 converged them, and any other method is a single point on those. This sort of step hasn't been checked against measurements. Where 17 of our saddles' energies from the gas were set against experiments, mostly for small molecules on silicon and metals, r²SCAN+rVV10 was off by 0.38 eV on average (70% of their mean size), and too low in 16. On the same structures the error was 0.30 eV (55%) in rev-vdW-DF2, 0.28 eV (51%) in RPBE. RPBE has no dispersion term, so can put a state that dispersion binds, as it does a large adsorbed molecule, far too high. The methods' agreement is therefore also counted without it."}, {"for": ["(110)"], "about": "Plane-wave PAW DFT on slabs in the DFT code, with no zero-point terms. A learned potential proposed the structures, r²SCAN+rVV10 converged them, and any other method is a single point on those. This sort of step hasn't been checked against measurements. Where 17 of our saddles' energies from the gas were set against experiments, mostly for small molecules on silicon and metals, r²SCAN+rVV10 was off by 0.38 eV on average (70% of their mean size), and too low in 16. On the same structures the error was 0.30 eV (55%) in rev-vdW-DF2, 0.28 eV (51%) in RPBE. RPBE has no dispersion term, so can put a state that dispersion binds, as it does a large adsorbed molecule, far too high. The methods' agreement is therefore also counted without it. A value “on a cluster” is a hybrid's on the slab, corrected to the named method on a cluster that is cut from it, and so isn't independent of that hybrid's."}], "members": [{"member": "(001)-2×1", "r²SCAN+rVV10": 1.37, "HSE06-D3(BJ)": 1.38, "rev-vdW-DF2": 1.26, "RPBE": 2.06, "ωB97M-V": 1.52}, {"member": "(110)", "note": "Its own record lists a doubt.", "r²SCAN+rVV10": 2.47, "CCSD(T) on a cluster": 2.71, "HSE06-D3(BJ)": 2.47, "rev-vdW-DF2": 2.25, "RPBE": 3.12, "ωB97M-V": 2.7}, {"member": "(111)", "note": "No path was found."}], "agreement": {"margin": 0.03, "all methods but RPBE and CCSD(T) on a cluster": {"on_each_member's_sign": {"agree": 2, "disagree": 0}, "on_each_pair's_order": {"agree": 1, "disagree": 0}}, "all methods": {"on_each_member's_sign": {"agree": 2, "disagree": 0}, "on_each_pair's_order": {"agree": 1, "disagree": 0}}, "HSE06-D3(BJ) against r²SCAN+rVV10": {"on_each_member's_sign": {"agree": 2, "disagree": 0}, "on_each_pair's_order": {"agree": 1, "disagree": 0}, "mean_difference": 0.005, "mean_absolute_difference_as_percent_of_the_mean_size": 0.3, "mean_absolute_difference_in_changes_between_members_as_percent_of_their_mean_size": 0.9}, "rev-vdW-DF2 against r²SCAN+rVV10": {"on_each_member's_sign": {"agree": 2, "disagree": 0}, "on_each_pair's_order": {"agree": 1, "disagree": 0}, "mean_difference": -0.165, "mean_absolute_difference_as_percent_of_the_mean_size": 8.6, "mean_absolute_difference_in_changes_between_members_as_percent_of_their_mean_size": 10.0}, "ωB97M-V against r²SCAN+rVV10": {"on_each_member's_sign": {"agree": 2, "disagree": 0}, "on_each_pair's_order": {"agree": 1, "disagree": 0}, "mean_difference": 0.19, "mean_absolute_difference_as_percent_of_the_mean_size": 9.9, "mean_absolute_difference_in_changes_between_members_as_percent_of_their_mean_size": 7.3}, "RPBE against r²SCAN+rVV10": {"on_each_member's_sign": {"agree": 2, "disagree": 0}, "on_each_pair's_order": {"agree": 1, "disagree": 0}, "mean_difference": 0.67, "mean_absolute_difference_as_percent_of_the_mean_size": 34.9, "mean_absolute_difference_in_changes_between_members_as_percent_of_their_mean_size": 3.6}}}, {"quantity": "the saddle's energy from the gas, in eV", "methods_and_checks": [{"for": ["(001)-2×1", "(111)"], "about": "Plane-wave PAW DFT on slabs in the DFT code, with no zero-point terms. A learned potential proposed the structures, r²SCAN+rVV10 converged them, and any other method is a single point on those. This sort of step hasn't been checked against measurements. Where 17 of our saddles' energies from the gas were set against experiments, mostly for small molecules on silicon and metals, r²SCAN+rVV10 was off by 0.38 eV on average (70% of their mean size), and too low in 16. On the same structures the error was 0.30 eV (55%) in rev-vdW-DF2, 0.28 eV (51%) in RPBE. RPBE has no dispersion term, so can put a state that dispersion binds, as it does a large adsorbed molecule, far too high. The methods' agreement is therefore also counted without it."}, {"for": ["(110)"], "about": "Plane-wave PAW DFT on slabs in the DFT code, with no zero-point terms. A learned potential proposed the structures, r²SCAN+rVV10 converged them, and any other method is a single point on those. This sort of step hasn't been checked against measurements. Where 17 of our saddles' energies from the gas were set against experiments, mostly for small molecules on silicon and metals, r²SCAN+rVV10 was off by 0.38 eV on average (70% of their mean size), and too low in 16. On the same structures the error was 0.30 eV (55%) in rev-vdW-DF2, 0.28 eV (51%) in RPBE. RPBE has no dispersion term, so can put a state that dispersion binds, as it does a large adsorbed molecule, far too high. The methods' agreement is therefore also counted without it. A value “on a cluster” is a hybrid's on the slab, corrected to the named method on a cluster that is cut from it, and so isn't independent of that hybrid's."}], "members": [{"member": "(001)-2×1", "r²SCAN+rVV10": 1.25, "HSE06-D3(BJ)": 1.2, "rev-vdW-DF2": 1.15, "RPBE": 2.06, "ωB97M-V": 1.36}, {"member": "(110)", "note": "Its own record lists a doubt.", "r²SCAN+rVV10": 2.27, "CCSD(T) on a cluster": 2.5, "HSE06-D3(BJ)": 2.29, "rev-vdW-DF2": 1.99, "RPBE": 3.12, "ωB97M-V": 2.5}, {"member": "(111)", "note": "No path was found."}], "agreement": {"margin": 0.03, "all methods but RPBE and CCSD(T) on a cluster": {"on_each_member's_sign": {"agree": 2, "disagree": 0}, "on_each_pair's_order": {"agree": 1, "disagree": 0}}, "all methods": {"on_each_member's_sign": {"agree": 2, "disagree": 0}, "on_each_pair's_order": {"agree": 1, "disagree": 0}}, "HSE06-D3(BJ) against r²SCAN+rVV10": {"on_each_member's_sign": {"agree": 2, "disagree": 0}, "on_each_pair's_order": {"agree": 1, "disagree": 0}, "mean_difference": -0.015, "mean_absolute_difference_as_percent_of_the_mean_size": 2.0, "mean_absolute_difference_in_changes_between_members_as_percent_of_their_mean_size": 6.9}, "rev-vdW-DF2 against r²SCAN+rVV10": {"on_each_member's_sign": {"agree": 2, "disagree": 0}, "on_each_pair's_order": {"agree": 1, "disagree": 0}, "mean_difference": -0.19, "mean_absolute_difference_as_percent_of_the_mean_size": 10.8, "mean_absolute_difference_in_changes_between_members_as_percent_of_their_mean_size": 17.6}, "ωB97M-V against r²SCAN+rVV10": {"on_each_member's_sign": {"agree": 2, "disagree": 0}, "on_each_pair's_order": {"agree": 1, "disagree": 0}, "mean_difference": 0.17, "mean_absolute_difference_as_percent_of_the_mean_size": 9.7, "mean_absolute_difference_in_changes_between_members_as_percent_of_their_mean_size": 11.8}, "RPBE against r²SCAN+rVV10": {"on_each_member's_sign": {"agree": 2, "disagree": 0}, "on_each_pair's_order": {"agree": 1, "disagree": 0}, "mean_difference": 0.83, "mean_absolute_difference_as_percent_of_the_mean_size": 47.2, "mean_absolute_difference_in_changes_between_members_as_percent_of_their_mean_size": 3.9}}}, {"quantity": "the adsorption energy, in eV", "methods_and_checks": [{"for": ["(001)-2×1", "(111)"], "about": "Plane-wave PAW DFT on slabs in the DFT code, with no zero-point terms. A learned potential proposed the structures, r²SCAN+rVV10 converged them, and any other method is a single point on those. This sort of step hasn't been checked against measurements. Where 17 of our saddles' energies from the gas were set against experiments, mostly for small molecules on silicon and metals, r²SCAN+rVV10 was off by 0.38 eV on average (70% of their mean size), and too low in 16. On the same structures the error was 0.30 eV (55%) in rev-vdW-DF2, 0.28 eV (51%) in RPBE. RPBE has no dispersion term, so can put a state that dispersion binds, as it does a large adsorbed molecule, far too high. The methods' agreement is therefore also counted without it."}, {"for": ["(110)"], "about": "Plane-wave PAW DFT on slabs in the DFT code, with no zero-point terms. A learned potential proposed the structures, r²SCAN+rVV10 converged them, and any other method is a single point on those. This sort of step hasn't been checked against measurements. Where 17 of our saddles' energies from the gas were set against experiments, mostly for small molecules on silicon and metals, r²SCAN+rVV10 was off by 0.38 eV on average (70% of their mean size), and too low in 16. On the same structures the error was 0.30 eV (55%) in rev-vdW-DF2, 0.28 eV (51%) in RPBE. RPBE has no dispersion term, so can put a state that dispersion binds, as it does a large adsorbed molecule, far too high. The methods' agreement is therefore also counted without it. A value “on a cluster” is a hybrid's on the slab, corrected to the named method on a cluster that is cut from it, and so isn't independent of that hybrid's."}], "members": [{"member": "(001)-2×1", "r²SCAN+rVV10": -0.12, "HSE06-D3(BJ)": -0.18, "rev-vdW-DF2": -0.11, "RPBE": 0.2, "ωB97M-V": -0.16}, {"member": "(110)", "note": "Its own record lists a doubt.", "r²SCAN+rVV10": -0.2, "CCSD(T) on a cluster": -0.21, "HSE06-D3(BJ)": -0.18, "rev-vdW-DF2": -0.27, "RPBE": 0.06, "ωB97M-V": -0.21}, {"member": "(111)", "r²SCAN+rVV10": -0.14, "HSE06-D3(BJ)": -0.19, "rev-vdW-DF2": -0.13, "RPBE": 0.08}], "agreement": {"margin": 0.03, "all methods but RPBE and CCSD(T) on a cluster": {"on_each_member's_sign": {"agree": 3, "disagree": 0}, "on_each_pair's_order": {"agree": 0, "disagree": 0, "too_close_to_tell": 3}}, "all methods": {"on_each_member's_sign": {"agree": 0, "disagree": 3}, "on_each_pair's_order": {"agree": 0, "disagree": 0, "too_close_to_tell": 3}}, "HSE06-D3(BJ) against r²SCAN+rVV10": {"on_each_member's_sign": {"agree": 3, "disagree": 0}, "on_each_pair's_order": {"agree": 0, "disagree": 0, "too_close_to_tell": 3}, "mean_difference": -0.03, "mean_absolute_difference_as_percent_of_the_mean_size": 28.3, "mean_absolute_difference_in_changes_between_members_as_percent_of_their_mean_size": 100.0}, "rev-vdW-DF2 against r²SCAN+rVV10": {"on_each_member's_sign": {"agree": 3, "disagree": 0}, "on_each_pair's_order": {"agree": 2, "disagree": 0, "too_close_to_tell": 1}, "mean_difference": -0.0167, "mean_absolute_difference_as_percent_of_the_mean_size": 19.6, "mean_absolute_difference_in_changes_between_members_as_percent_of_their_mean_size": 100.0}, "ωB97M-V against r²SCAN+rVV10": {"on_each_member's_sign": {"agree": 2, "disagree": 0}, "on_each_pair's_order": {"agree": 1, "disagree": 0}, "mean_difference": -0.025, "mean_absolute_difference_as_percent_of_the_mean_size": 15.6, "mean_absolute_difference_in_changes_between_members_as_percent_of_their_mean_size": 37.5}, "RPBE against r²SCAN+rVV10": {"on_each_member's_sign": {"agree": 0, "disagree": 3}, "on_each_pair's_order": {"agree": 1, "disagree": 0, "too_close_to_tell": 2}, "mean_difference": 0.267, "mean_absolute_difference_as_percent_of_the_mean_size": 173.9, "mean_absolute_difference_in_changes_between_members_as_percent_of_their_mean_size": 125.0}}}, {"quantity": "the reaction energy, in eV", "methods_and_checks": [{"for": ["(001)-2×1", "(111)"], "about": "Plane-wave PAW DFT on slabs in the DFT code, with no zero-point terms. A learned potential proposed the structures, r²SCAN+rVV10 converged them, and any other method is a single point on those. This sort of step hasn't been checked against measurements. Where 17 of our saddles' energies from the gas were set against experiments, mostly for small molecules on silicon and metals, r²SCAN+rVV10 was off by 0.38 eV on average (70% of their mean size), and too low in 16. On the same structures the error was 0.30 eV (55%) in rev-vdW-DF2, 0.28 eV (51%) in RPBE. RPBE has no dispersion term, so can put a state that dispersion binds, as it does a large adsorbed molecule, far too high. The methods' agreement is therefore also counted without it."}, {"for": ["(110)"], "about": "Plane-wave PAW DFT on slabs in the DFT code, with no zero-point terms. A learned potential proposed the structures, r²SCAN+rVV10 converged them, and any other method is a single point on those. This sort of step hasn't been checked against measurements. Where 17 of our saddles' energies from the gas were set against experiments, mostly for small molecules on silicon and metals, r²SCAN+rVV10 was off by 0.38 eV on average (70% of their mean size), and too low in 16. On the same structures the error was 0.30 eV (55%) in rev-vdW-DF2, 0.28 eV (51%) in RPBE. RPBE has no dispersion term, so can put a state that dispersion binds, as it does a large adsorbed molecule, far too high. The methods' agreement is therefore also counted without it. A value “on a cluster” is a hybrid's on the slab, corrected to the named method on a cluster that is cut from it, and so isn't independent of that hybrid's."}], "members": [{"member": "(001)-2×1", "r²SCAN+rVV10": 0.02, "HSE06-D3(BJ)": -0.12, "rev-vdW-DF2": 0.0, "RPBE": 0.14, "ωB97M-V": -0.06}, {"member": "(110)", "note": "Its own record lists a doubt.", "r²SCAN+rVV10": -0.04, "CCSD(T) on a cluster": -0.16, "HSE06-D3(BJ)": -0.09, "rev-vdW-DF2": -0.15, "RPBE": 0.1, "ωB97M-V": -0.11}, {"member": "(111)", "r²SCAN+rVV10": 0.01, "HSE06-D3(BJ)": -0.14, "rev-vdW-DF2": -0.03, "RPBE": 0.16}], "agreement": {"margin": 0.03, "all methods but RPBE and CCSD(T) on a cluster": {"on_each_member's_sign": {"agree": 1, "disagree": 0, "too_close_to_tell": 2}, "on_each_pair's_order": {"agree": 0, "disagree": 1, "too_close_to_tell": 2}}, "all methods": {"on_each_member's_sign": {"agree": 0, "disagree": 3}, "on_each_pair's_order": {"agree": 0, "disagree": 1, "too_close_to_tell": 2}}, "HSE06-D3(BJ) against r²SCAN+rVV10": {"on_each_member's_sign": {"agree": 1, "disagree": 0, "too_close_to_tell": 2}, "on_each_pair's_order": {"agree": 0, "disagree": 1, "too_close_to_tell": 2}, "mean_difference": -0.113, "mean_absolute_difference_as_percent_of_the_mean_size": null, "mean_absolute_difference_in_changes_between_members_as_percent_of_their_mean_size": 166.7}, "rev-vdW-DF2 against r²SCAN+rVV10": {"on_each_member's_sign": {"agree": 1, "disagree": 0, "too_close_to_tell": 2}, "on_each_pair's_order": {"agree": 2, "disagree": 0, "too_close_to_tell": 1}, "mean_difference": -0.0567, "mean_absolute_difference_as_percent_of_the_mean_size": null, "mean_absolute_difference_in_changes_between_members_as_percent_of_their_mean_size": 150.0}, "ωB97M-V against r²SCAN+rVV10": {"on_each_member's_sign": {"agree": 1, "disagree": 0, "too_close_to_tell": 1}, "on_each_pair's_order": {"agree": 1, "disagree": 0}, "mean_difference": -0.075, "mean_absolute_difference_as_percent_of_the_mean_size": null, "mean_absolute_difference_in_changes_between_members_as_percent_of_their_mean_size": 16.7}, "RPBE against r²SCAN+rVV10": {"on_each_member's_sign": {"agree": 0, "disagree": 1, "too_close_to_tell": 2}, "on_each_pair's_order": {"agree": 2, "disagree": 0, "too_close_to_tell": 1}, "mean_difference": 0.137, "mean_absolute_difference_as_percent_of_the_mean_size": null, "mean_absolute_difference_in_changes_between_members_as_percent_of_their_mean_size": 50.0}}}]}